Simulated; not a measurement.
{"formula": "Cs2CuHgCl6", "space_group": "I4/mmm", "property": "band gap", "method": {"name": "HSE06, without phonons or spin–orbit coupling, but for the values that name the coupling", "program": "dft", "known_error": "In our tests on 44 magnetic insulators of 3d metals, HSE06 missed the measured gap, mostly an edge of absorption, by 0.7 eV on average, and was usually too wide."}, "notes": ["Whether the gap is direct is judged in the zone of the magnetic cell, which is twice as large as the crystal's primitive cell and folds its bands.", "That is with the moments along c, and is only an estimate, since a magnet's band edges may be other states in the two methods.", "The remaining notes are on the crystal's structure and ground state.", "r²SCAN+rVV10 can choose the wrong magnetic order, or give one to a crystal that really has none."], "structure": {"cell": {"a": 7.306, "c": 10.446}, "sites": [["Cs", "4d", 0, 0.5, 0.25], ["Cu", "2a", 0, 0, 0], ["Hg", "2b", 0, 0, 0.5], ["Cl", "4e", 0, 0, 0.2728], ["Cl", "8h", 0.2212, 0.2212, 0]], "relaxed_in": "r²SCAN+rVV10", "starting_structure": "a calculated one, made by putting other elements into a structure from the Materials Project or the Crystallography Open Database and relaxing it with the learned potential PET-OMat"}, "values": {"band_gap_eV": 2.3, "gap_type": "indirect", "least_direct_gap_eV": 2.33, "band_gap_with_spin_orbit_eV": 2.29, "sizes_of_the_largest_moments_within_atomic_spheres_μB": {"Cu": 0.63}}, "ground_state": {"method": "r²SCAN+rVV10", "program": "dft", "energy_above_hull_meV_per_atom": 0, "band_gap_eV": 0.89, "band_gap_with_spin_orbit_eV": 0.88, "magnetic_order": "antiferromagnetic"}, "notes_on_the_results": {"notes": ["The gap with spin–orbit coupling is HSE06's, less the 0.01 eV that the coupling takes from the gap in r²SCAN+rVV10 on this structure."]}, "run_times": {"this_property": ["HSE06 single point with band energies (20 atoms, 15 k-points, bands at 9 k-points, spin-polarised): 2.6 min on 16 vCPUs (Intel Xeon)."]}}